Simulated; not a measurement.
{"material": "amorphous Si₄₁H₃₂C₂₇ at 2.045 g/cm³", "family": "covalent amorphous films", "design": {"base": "Si", "second": "C", "second_percent": 27, "third": "H", "third_percent": 32, "fourth": null, "fourth_percent": 0, "packing": 90}, "nominal_atomic_percent": {"C": 27.0, "H": 32.0, "Si": 41.0}, "method": "One cell of this glass, which learned potentials quenched from the melt and DFT then relaxed. One cell's values scatter about the glass's. Springs hindered gas molecules from forming while it was hot, and where there is Si they also hinder any O from bonding to C or H. The density is an input. So fast a quench leaves far more dangling bonds than a real film has, and the composition may really crystallise or unmix. VASP then calculated the cells in r²SCAN+rVV10 at one k-point, without spin. A cell counts as relaxed if no force is over 0.15 eV/Å. A learned potential proposes how the ions follow a strain or a field, and directions in which it slides are pinned. That can leave one cell's modulus a fifth too high. The moduli are Voigt's averages, an upper bound. Neighbours are counted within 0.4 Å of the sum of their covalent radii but not across four-membered rings, and their means are over the atoms other than hydrogen. The mean bond length averages each kind of bond's median, and leaves out bonds to hydrogen. The formation energy is from the elements' crystals and molecules, whose runs had their own cutoff and k-meshes, with no correction. The electrons' responses are plain r²SCAN's. The spectrum is of independent electrons on a finer mesh, with the empty bands raised by HSE06's shift. The index is at 633 nm, from ε∞ in a finite field, with that spectrum's dispersion. A defect's absorption can pull a cell's index below √ε∞.", "check_against_measurements": {"summary": "Against measurements on deposited films, at their measured densities, this method's mean error, and its root-mean-square error in a change, were: Young's modulus 15% high and 31% (9 cases, and 4 with no value); index 31% high and 76% (10 cases, and 7 with no value); dielectric constant κ 4% low and 23% (13 cases, and 1 with no value). Over amorphous materials of all sorts, they were 1% high and 2% for 50 bond lengths, and 1% high and 13% for 53 coordination numbers. The index did no better than predicting no change. No formation energy or thermal conductivity was compared.", "properties": {"Young's modulus": {"bar": "missed, with an error in a change of 31%, against a bar of 22% and 143% for predicting no change", "least_change_taken_as_resolved": "37%"}, "dielectric constant κ": {"bar": "missed, with an error in a change of 23%, against a bar of 15% and 40% for predicting no change", "least_change_taken_as_resolved": "27%"}, "mean bond length": {"bar": "missed, with an error in a change of 2.7% among films, against a bar of 2% and 22% for predicting no change", "least_change_taken_as_resolved": "4%"}, "mean coordination number": {"bar": "missed, with an error in a change of 13% (15% among films), against a bar of 10% and 69% for predicting no change", "least_change_taken_as_resolved": "17%"}}, "failed": {"refractive index": "an error in a change of 76%, against a bar of 3.5% and 18% for predicting no change"}}, "caution": "Some of these results are doubtful; see the notes after them.", "atoms_in_the_cell": {"C": 36, "H": 42, "Si": 54}, "density_g_per_cm3": 2.045, "youngs_modulus_gpa": 97.89, "mean_coordination": 3.956, "mean_bond_length_angstrom": 1.932, "formation_energy_ev_per_atom": 0.079, "pressure_gpa": -0.087, "bulk_modulus_gpa": 59.037, "shear_modulus_gpa": 39.999, "failures": [], "structure_from_the_learned_potential": {"cubic_cell_side_angstrom": 11.737, "positions_angstrom": {"C": [[6.898, 3.608, 8.022], [3.323, 10.032, 11.284], [5.457, 11.708, 9.824], [9.46, 4.132, 3.396], [8.185, 0.757, 8.163], [8.132, 7.902, 4.74], [8.454, 10.921, 5.195], [11.274, 1.554, 6.097], [8.694, 2.488, 1.009], [1.47, 3.071, 8.049], [1.508, 0.23, 0.85], [5.218, 1.08, 7.172], [4.237, 3.961, 6.512], [7.154, 5.415, 5.541], [8.167, 2.326, 5.59], [1.123, 11.302, 3.972], [11.438, 2.434, 1.219], [6.727, 2.522, 10.931], [4.231, 3.026, 9.406], [6.762, 10.144, 7.606], [4.132, 1.401, 0.173], [9.965, 0.99, 3.359], [9.988, 3.385, 8.031], [7.267, 6.001, 2.491], [10.207, 10.396, 7.314], [3.71, 9.981, 8.182], [1.369, 11.624, 7.042], [11.303, 0.952, 9.117], [2.66, 2.032, 2.533], [3.916, 11.169, 2.455], [11.133, 8.748, 4.755], [2.667, 1.66, 5.442], [3.832, 10.426, 5.565], [1.625, 2.926, 11.131], [0.773, 9.953, 9.484], [2.603, 0.638, 9.544]], "H": [[5.67, 0.162, 4.395], [0.762, 2.998, 4.056], [3.866, 5.799, 4.354], [7.672, 9.745, 2.81], [5.516, 1.763, 2.586], [5.46, 6.994, 0.596], [0.932, 8.983, 2.406], [2.041, 5.429, 5.822], [10.494, 8.087, 8.881], [0.26, 5.118, 0.607], [5.542, 9.489, 1.09], [3.506, 8.527, 1.89], [5.965, 9.687, 4.186], [2.96, 5.33, 8.57], [7.579, 8.172, 0.798], [0.011, 5.108, 6.908], [8.569, 4.179, 10.123], [9.374, 6.847, 6.902], [0.953, 8.72, 0.233], [5.195, 2.24, 4.706], [7.284, 0.93, 3.409], [8.988, 10.597, 1.629], [7.64, 8.091, 9.236], [5.57, 5.923, 7.692], [0.118, 5.165, 9.239], [8.515, 5.827, 8.524], [0.846, 6.878, 6.218], [0.219, 5.026, 4.419], [2.253, 7.718, 10.225], [3.975, 4.192, 0.166], [3.921, 7.733, 6.389], [5.575, 8.984, 10.151], [7.86, 10.556, 10.169], [5.505, 7.331, 4.188], [9.913, 10.52, 10.159], [5.488, 7.791, 8.225], [10.143, 6.081, 5.159], [5.971, 5.025, 10.13], [10.746, 3.889, 10.685], [6.572, 0.194, 0.609], [4.935, 4.44, 2.856], [7.488, 5.986, 11.536]], "Si": [[11.43, 0.452, 0.589], [7.073, 1.917, 7.202], [4.367, 2.178, 5.938], [3.177, 4.76, 5.151], [7.986, 7.003, 6.399], [8.52, 4.353, 8.585], [11.706, 4.231, 8.1], [9.944, 2.851, 6.23], [3.485, 3.026, 11.12], [4.551, 10.015, 9.88], [3.203, 3.936, 8.122], [8.402, 10.935, 7.066], [11.266, 0.456, 4.58], [7.844, 3.876, 4.504], [0.111, 9.798, 3.343], [10.265, 10.284, 5.44], [7.081, 11.256, 9.125], [6.842, 6.687, 4.135], [0.059, 3.785, 11.721], [4.088, 9.726, 1.235], [6.406, 4.344, 2.691], [3.143, 8.986, 6.59], [2.116, 10.925, 8.542], [11.23, 11.199, 10.224], [6.919, 6.842, 0.87], [1.243, 1.918, 9.535], [7.647, 9.585, 4.273], [4.259, 1.284, 1.981], [4.753, 10.798, 4.058], [8.403, 0.872, 4.37], [5.805, 0.946, 11.319], [9.956, 2.574, 2.316], [6.844, 8.308, 7.997], [11.33, 9.111, 8.192], [5.929, 4.765, 6.858], [10.206, 11.195, 2.223], [5.95, 3.625, 9.639], [10.588, 4.579, 4.772], [5.006, 10.896, 7.056], [1.488, 2.085, 1.107], [2.293, 11.539, 5.442], [2.15, 0.127, 2.569], [2.247, 2.866, 4.086], [1.781, 9.015, 10.782], [9.226, 5.753, 2.343], [9.644, 1.754, 8.987], [4.349, 1.211, 8.909], [0.722, 8.348, 6.239], [1.319, 1.809, 6.689], [2.853, 0.105, 11.333], [9.858, 7.444, 4.139], [11.324, 0.172, 7.395], [7.057, 3.093, 0.936], [8.594, 2.367, 10.976]]}}, "structure_relaxed_by_dft": {"cubic_cell_side_angstrom": 11.737, "positions_angstrom": {"C": [[6.919, 3.61, 8.009], [3.337, 10.037, 11.305], [5.481, 11.687, 9.864], [9.45, 4.136, 3.366], [8.22, 0.759, 8.159], [8.105, 7.932, 4.681], [8.458, 10.934, 5.208], [11.276, 1.548, 6.114], [8.719, 2.368, 0.995], [1.49, 3.076, 8.054], [1.5, 0.213, 0.847], [5.227, 1.083, 7.187], [4.255, 3.957, 6.511], [7.174, 5.431, 5.515], [8.166, 2.335, 5.586], [1.129, 11.297, 3.977], [11.441, 2.415, 1.21], [6.743, 2.495, 10.923], [4.264, 3.019, 9.412], [6.742, 10.161, 7.605], [4.107, 1.411, 0.174], [9.978, 0.982, 3.384], [10.006, 3.406, 8.028], [7.257, 6.0, 2.453], [10.201, 10.384, 7.345], [3.714, 9.978, 8.193], [1.354, 11.608, 7.051], [11.316, 0.967, 9.137], [2.647, 2.033, 2.535], [3.935, 11.2, 2.477], [11.132, 8.732, 4.798], [2.665, 1.653, 5.449], [3.826, 10.438, 5.582], [1.626, 2.917, 11.121], [0.779, 9.963, 9.51], [2.622, 0.637, 9.542]], "H": [[5.699, 0.143, 4.429], [0.757, 3.005, 4.073], [3.864, 5.793, 4.362], [7.582, 9.88, 2.828], [5.505, 1.835, 2.593], [5.36, 7.081, 0.725], [0.889, 8.982, 2.404], [2.044, 5.413, 5.853], [10.51, 8.068, 8.925], [0.285, 5.093, 0.601], [5.578, 9.555, 1.087], [3.555, 8.549, 1.931], [5.881, 9.628, 4.154], [2.996, 5.335, 8.578], [7.486, 8.247, 0.869], [0.033, 5.084, 6.858], [8.542, 4.5, 10.067], [9.411, 7.03, 6.837], [0.962, 8.706, 0.261], [5.194, 2.223, 4.697], [7.288, 0.913, 3.391], [8.979, 10.584, 1.68], [7.584, 8.05, 9.2], [5.596, 5.931, 7.688], [0.15, 5.214, 9.201], [8.526, 5.825, 8.164], [0.847, 6.849, 6.243], [0.198, 5.072, 4.401], [2.281, 7.732, 10.236], [3.975, 4.205, 0.171], [3.895, 7.718, 6.371], [5.576, 8.941, 10.137], [7.878, 10.307, 10.071], [5.494, 7.343, 4.172], [9.924, 10.477, 10.156], [5.442, 7.805, 8.111], [10.096, 6.011, 5.22], [5.972, 5.022, 10.108], [10.744, 3.899, 10.651], [6.446, 0.229, 0.766], [4.949, 4.406, 2.773], [7.331, 6.135, 11.469]], "Si": [[11.413, 0.461, 0.6], [7.096, 1.922, 7.217], [4.375, 2.172, 5.943], [3.184, 4.754, 5.167], [7.996, 7.028, 6.363], [8.535, 4.399, 8.582], [11.72, 4.246, 8.086], [9.95, 2.851, 6.245], [3.499, 3.033, 11.118], [4.572, 10.004, 9.898], [3.234, 3.931, 8.137], [8.382, 10.943, 7.098], [11.273, 0.459, 4.601], [7.84, 3.885, 4.47], [0.108, 9.795, 3.375], [10.26, 10.274, 5.474], [7.162, 11.294, 9.235], [6.833, 6.69, 4.088], [0.038, 3.773, 11.701], [4.119, 9.749, 1.254], [6.427, 4.313, 2.621], [3.153, 8.99, 6.603], [2.122, 10.925, 8.555], [11.216, 11.207, 10.243], [6.832, 6.91, 0.891], [1.257, 1.915, 9.537], [7.624, 9.628, 4.277], [4.268, 1.313, 1.979], [4.764, 10.796, 4.073], [8.401, 0.883, 4.368], [5.809, 0.953, 11.363], [9.944, 2.547, 2.304], [6.811, 8.322, 7.954], [11.33, 9.103, 8.237], [5.956, 4.765, 6.856], [10.198, 11.196, 2.253], [6.006, 3.609, 9.642], [10.584, 4.563, 4.737], [5.022, 10.905, 7.07], [1.499, 2.071, 1.092], [2.282, 11.536, 5.456], [2.16, 0.128, 2.567], [2.248, 2.856, 4.092], [1.788, 9.019, 10.807], [9.231, 5.717, 2.218], [9.634, 1.81, 9.074], [4.382, 1.203, 8.939], [0.71, 8.322, 6.274], [1.325, 1.797, 6.71], [2.861, 0.106, 11.335], [9.844, 7.398, 4.114], [11.313, 0.177, 7.43], [7.24, 3.224, 0.791], [8.48, 1.605, 11.073]]}}, "notes_on_the_results": {"known_limit": "A later test found that the cells of amorphous Si₄₁H₃₂C₂₇ at 2.045 g/cm³ (a packing of 90) have partly unmixed. On average, H is 55% of the atoms in a cell's richer half and 12% in the other, where a random mix would give about 39% and 26%. The means over the cells may therefore depend on their size, and needn't be a uniform film's. "}, "run_times": ["melt and quenches on learned NEPs in LAMMPS, and an anneal on PET-MAD-S 1.6, 6 runs (126 to 132 atoms): 7,404 to 9,165 s each on 4 vCPUs (AMD EPYC).", "r²SCAN+rVV10 relaxation in VASP, 6 runs (126 to 132 atoms): 636 to 1,867 s each on 16 vCPUs (AMD EPYC, Intel Xeon).", "r²SCAN response to a field in VASP, 4 runs (126 to 130 atoms): 499 to 2,961 s each on 16 vCPUs (AMD EPYC, Intel Xeon).", "r²SCAN+rVV10 force constants in VASP, 4 runs (126 to 130 atoms): 638 to 1,234 s each on 16 vCPUs (AMD EPYC, Intel Xeon).", "r²SCAN+rVV10 elastic constants in VASP, 6 runs (126 to 132 atoms): 880 to 1,543 s each on 16 vCPUs (AMD EPYC, Intel Xeon).", "HSE06 levels in VASP, 4 runs (126 to 130 atoms): 95 to 161 s each on 16 vCPUs (AMD EPYC, Intel Xeon).", "r²SCAN optical spectrum in VASP, 4 runs (126 to 130 atoms): 324 to 617 s each on 16 vCPUs (AMD EPYC, Intel Xeon)."]}